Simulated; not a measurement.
{"formula": "HfZr3Bi2As2", "space_group": "P3m1", "property": "relaxed structure and formation energy", "method": {"name": "r²SCAN", "program": "our DFT code", "known_error": "On compounds other than oxides and halides in our tests, it missed measured formation enthalpies by 0.06 eV per atom and volumes by 1.6% on average. Its competing phases and elements may have used any of our builds. Put on one zero, their energies agreed within 0.13 meV per atom in nine of ten, but about one magnetic run in fifty ended in another state."}, "notes": ["A learned potential took the relaxation's first steps, and DFT finished it. No distortion of lower symmetry was looked for, except any that an order of spins or orbitals brings, so the crystal may be unstable against one.", "The values with spin–orbit coupling rest on a further run, with no atom moved. All the others leave it out. In our tests on six compounds, our DFT code and VASP differed by 0.01 eV per atom on average in the coupling's effect on the formation energy.", "The hull is built from a list of measured and predicted phases of these elements, in the same method. Most of those were relaxed by a learned potential and then loosely by DFT, which in a few left the potential's cell as it was.", "In our tests the cohesive energies of 22 transition metals missed by 0.4 eV per atom on average, and a compound carries its elements' errors in proportion.", "Without spin–orbit coupling, which lowers free atoms of Tl, Pb, Bi and Po, the cohesive energy is too high.", "The states at the Fermi level are averaged over about 0.1 eV.", "A label such as Zr1 counts that element's sites, in the structure's order.", "Our list of phases has no other structure of this formula, so none was compared."], "values": {"formation_energy_eV_per_atom": -0.91, "energy_above_hull_meV_per_atom": 0, "cohesive_energy_eV_per_atom": 5.13, "band_gap_eV": 0.0, "states_at_fermi_level_per_eV_per_atom": 0.27, "unenhanced_sommerfeld_coefficient_mJ_per_K2_per_mol_of_atoms": 0.63, "density_g_per_cm3": 9.23, "volume_Å3_per_atom": 22.95, "magnetic_order": "none", "formation_energy_with_spin_orbit_eV_per_atom": -0.898, "band_gap_with_spin_orbit_eV": 0.0, "states_at_fermi_level_with_spin_orbit_per_eV_per_atom": 0.26, "dimensions_of_bonding": 3, "is_polar": true, "nearest_neighbours_Å": {"Hf–As": 2.66, "Zr–As": 2.68, "Hf–Bi": 3.01, "Zr–Bi": 3.03}, "neighbours": {"Hf": "3 As at 2.66 Å, 3 Bi at 3.01 Å and 3 Zr at 3.60 Å", "Zr1 and Zr2": "3 As at 2.68 Å, 3 Bi at 3.03 Å and 3 Zr at 3.62 Å", "Zr3": "3 As at 2.69 Å, 3 Bi at 3.03 Å and 3 Hf at 3.60 Å", "Bi1": "6 Zr at 3.03 Å [trigonal prism]", "Bi2": "3 Hf at 3.01 Å and 3 Zr at 3.03 Å", "As1": "6 Zr at 2.68 Å [AsZr₆ octahedron, angles 85 to 95°]", "As2": "3 Hf at 2.66 Å and 3 Zr at 2.69 Å [AsHf₃Zr₃ octahedron, angles 85 to 96°]"}, "shortest_distances_of_other_pairs_Å": {"Hf–Hf": 3.96, "Bi–Bi": 3.96}, "lowest_mixture_of_other_formulas": [{"formula": "Zr2BiAs", "space_group": "P6_3/mmc", "share_of_atoms": 0.5, "formation_energy_eV_per_atom": -0.968, "structure_is_from": "OQMD"}, {"formula": "HfZrBiAs", "space_group": "P6_3mc", "share_of_atoms": 0.5, "formation_energy_eV_per_atom": -0.852, "structure_is_from": "OQMD"}], "energy_above_that_mixture_meV_per_atom": 0}, "structure": {"cell": {"a": 3.958, "c": 13.533}, "sites": [["Hf", "1a", 0, 0, 0], ["Zr", "1a", 0, 0, 0.2918], ["Zr", "1b", "1/3", "2/3", 0.4997], ["Zr", "1b", "1/3", "2/3", 0.7943], ["Bi", "1a", 0, 0, 0.6472], ["Bi", "1b", "1/3", "2/3", 0.1444], ["As", "1c", "2/3", "1/3", 0.3958], ["As", "1c", "2/3", "1/3", 0.8995]], "relaxed_in": "r²SCAN", "before_relaxation": {"source": "a calculated one from the Open Quantum Materials Database", "space_group": "P3m1", "cell": {"a": 3.965, "c": 13.622}, "sites": [["Hf", "1a", 0, 0, 0], ["Zr", "1a", 0, 0, 0.2931], ["Zr", "1b", "1/3", "2/3", 0.5], ["Zr", "1b", "1/3", "2/3", 0.7944], ["Bi", "1a", 0, 0, 0.6471], ["Bi", "1b", "1/3", "2/3", 0.1451], ["As", "1c", "2/3", "1/3", 0.3967], ["As", "1c", "2/3", "1/3", 0.8993]]}}, "notes_on_the_results": {"notes": ["Through its 3 As, Hf shares edges with 3 Zr, and corners with 6 Hf (Hf–As–Hf 96°) and 3 Zr. Through their 3 As, Zr1 and Zr2 each share edges with 3 Zr, and corners with 9 Zr (Zr–As–Zr 95 to 180°). Through its 3 As, Zr3 shares edges with 3 Hf, and corners with 3 Hf and 6 Zr (Zr–As–Zr 95°). That count leaves out Bi.", "The formation energy is relative to hcp Hf, ω-Zr (lower in r²SCAN than its usual form), rhombohedral Bi and black As (not its usual form).", "The relaxed crystal is itself among the listed phases, one from OQMD.", "No lower state came from starting with parallel spins.", "It has no gap, as the valence and conduction bands overlap, by at least 0.66 eV.", "With spin–orbit coupling it has no gap, as the valence and conduction bands overlap by at least 0.59 eV. Without it there is none, as they overlap by at least 0.66 eV. The two overlaps come from different k-points, so a change in them needn't all be the coupling's."]}, "run_times": {"relaxation_and_ground_state": ["The learned potential PET-MAD, first guess at the structure, which DFT may not use (8 atoms): 15 s on 4 vCPUs (Intel Xeon).", "Our DFT code, r²SCAN single point, 5 runs (8 atoms): from 11 s (225 k-points, light settings) to 27 s (676 k-points) on 4 vCPUs (AMD EPYC), summing to 93 s.", "Our DFT code, r²SCAN relaxation (8 atoms, 225 k-points, 5 steps): 23 s on 4 vCPUs (AMD EPYC).", "Our DFT code, r²SCAN single point with band energies, 2 runs (8 atoms, 300 k-points): 19 s (bands at 178 k-points) and 20 s (bands at 522 k-points) on 16 vCPUs (AMD EPYC).", "Our DFT code, r²SCAN single point with band energies, 2 runs (8 atoms, 300 k-points): 22 s (bands at 21 k-points) and 27 s (bands at 36 k-points) on 4 vCPUs (AMD EPYC).", "Our DFT code, r²SCAN single point with density of states (8 atoms, 144 k-points, 1,152-point k-mesh for the density of states): 28 s on 4 vCPUs (AMD EPYC).", "Our DFT code, r²SCAN+SOC single point with density of states (8 atoms, 144 k-points, 1,152-point k-mesh for the density of states): 27 s on 16 vCPUs (AMD EPYC).", "Our DFT code, r²SCAN+SOC single point with band energies (8 atoms, 144 k-points, bands at 12 k-points): 16 s on 16 vCPUs (AMD EPYC).", "Together these used 36 vCPU-minutes."]}}